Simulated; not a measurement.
{"formula": "Sr2MnNbO6", "space_group": "I4/m", "property": "magnetic ground state among collinear orders", "method": {"name": "r²SCAN+U (U = 1.7 eV on Mn)", "program": "dft", "known_error": "On oxides and halides with a U in our tests, it told rightly whether a magnet has a net moment or is an antiferromagnet in 158 of 184, missed measured ordered moments by 0.3 μB on average, and gave an order to 10 of 11 that really have none. Its competing phases and elements may have used any of our builds. Put on one zero, their energies agreed within 0.13 meV per atom in nine of ten, but about one magnetic run in fifty ended in another state."}, "notes": ["The moments are spins alone, and a site's is that within a sphere whose radius is about 0.4 of its atom's shortest bond.", "A label such as O1 counts that element's sites, in the structure's order.", "In our tests on oxides, the gap in r²SCAN with a U missed measured ones by 0.5 eV on average, and was about as often too wide as too narrow."], "caution": "Some of these results are doubtful; see the notes after them.", "values": {"magnetic_order": "antiferromagnetic", "kind_of_order_is_decided_in_this_method": true, "net_moment_μB_per_formula_unit": 0.0, "site_moments_μB": {"Mn": [3.3, -3.3], "O1": [0.05, -0.05]}, "list_of_orders": [{"order": "an order that has the ground state's share of opposed spins among its nearest pairs (spins opposed in all of the Mn–Mn pairs at 5.46 Å and half at 5.70 Å)", "energy_meV_per_magnetic_atom": -7.1}, {"order": "spins opposed in half of the Mn–Mn pairs at 5.46 Å and half at 5.70 Å", "energy_meV_per_magnetic_atom": -5.9}, {"order": "spins opposed in none of the Mn–Mn pairs at 5.46 Å and all at 5.70 Å", "energy_meV_per_magnetic_atom": -4.6}, {"order": "parallel spins", "energy_meV_per_magnetic_atom": 0}]}, "structure": {"cell": {"a": 5.461, "c": 8.383}, "sites": [["Sr", "4d", 0, 0.5, 0.25], ["Mn", "2a", 0, 0, 0], ["Nb", "2b", 0, 0, 0.5], ["O", "4e", 0, 0, 0.265], ["O", "8h", 0.2053, 0.2863, 0]], "relaxed_in": "r²SCAN+U (U = 1.7 eV on Mn)", "starting_structure": "a calculated one from the Open Quantum Materials Database"}, "ground_state": {"method": "r²SCAN+U", "program": "dft", "energy_above_hull_meV_per_atom": 0}, "notes_on_the_results": {"notes": ["By their coarse meshes of k-points, the list's energies can be several meV off.", "The crystal's relaxation began in space group P-1 with 10 atoms in the primitive cell, and ended within 0.03 Å of the higher symmetry of space group I4/m.", "Spins are opposed in all of the Mn–Mn pairs at 5.46 Å and in half at 5.70 Å. The spins form (111) layers 1.8 Å apart, two up and two down.", "This is the lowest state found from four collinear starts and from another calculation's result. The list's distances and energies, per Mn, are from rougher runs with fewer k-points, on the structure relaxed from parallel spins. With the two compared states relaxed and with the full k-points, this state lies 11.7 meV per Mn below parallel spins.", "The electrons with a U may settle in several states, and this is the lowest that a search found in this cell.", "The search for the ground state also went on from the structure and moments of another calculation of this crystal, which had ended lower than its usual starts, and whose times aren't counted here."]}}